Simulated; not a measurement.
{"formula": "Ag6In2Al", "space_group": "C2/c", "property": "electric field gradients and quadrupole couplings", "method": {"name": "r²SCAN", "program": "dft", "known_error": "In our tests on 74 crystals, 83 quadrupole couplings of various elements lay typically 10% from the measured ones, and within 25% four times in five, though small ones can be far off."}, "notes": ["The gradients are for atoms at rest. Vzz is the tensor's principal value of largest size. A coupling is the size of eQVzz/h, for the isotope's tabulated quadrupole moment Q (Stone, IAEA, INDC(NDS)-0833, 2021). A site's number counts its element's sites in the structure's order.", "Spin–orbit coupling is left out, which can move the gradients at and beside In. In our tests it moved some heavy elements' by next to nothing, and Bi's in Bi₂Se₃ by over half."], "caution": "Some of these results are doubtful; see the notes after them.", "values": {"sites": {"Ag1": {"Vzz_1e21_V_per_m2": -2.36, "asymmetry": 0.66}, "Ag2": {"Vzz_1e21_V_per_m2": -3.67, "asymmetry": 0.24}, "Ag3": {"Vzz_1e21_V_per_m2": -3.33, "asymmetry": 0.46}, "In": {"Vzz_1e21_V_per_m2": -5.02, "asymmetry": 0.29, "isotope": "115In", "quadrupole_coupling_size_MHz": 93.6, "highest_NQR_line_MHz": 15.5}, "Al": {"Vzz_1e21_V_per_m2": -1.14, "asymmetry": 0.77, "Vzz_axis": "towards a neighbouring Ag", "isotope": "27Al", "quadrupole_coupling_size_MHz": 4.04, "highest_NQR_line_MHz": 1.11}}}, "structure": {"cell": {"a": 13.063, "b": 9.936, "c": 5.15, "beta": 97.37}, "sites": [["Ag", "8f", 0.0548, 0.1443, 0.0201], ["Ag", "8f", 0.1075, 0.3821, 0.3236], ["Ag", "8f", 0.2107, 0.3648, 0.8655], ["In", "8f", 0.1668, 0.1153, 0.5698], ["Al", "4e", 0, 0.619, 0.25]], "relaxed_in": "r²SCAN", "starting_structure": "a calculated one from the Alexandria database"}, "ground_state": {"method": "r²SCAN", "program": "dft", "energy_above_hull_meV_per_atom": 66, "magnetic_order": "none"}, "notes_on_the_results": {"notes": ["By Löwdin's projections, Al's p orbital along the axis of Vzz holds 0.93 electrons, and the two across it 0.83 each on average. These counts move charge from anions to cations, so they compare only between sites with like neighbours, and to about 0.03 electron. In our tests an imbalance of under 0.2 electron followed the gradient poorly.", "At Ag1, Ag2, Ag3 and In, a coarser mesh of k-points may change the gradient by up to a quarter, or by 0.04 × 10²¹ V/m² where it is small."]}, "run_times": {"this_property": ["r²SCAN single point with electric field gradients, 2 runs (18 atoms): 26 s (600 k-points) and 61 s (288 k-points) on 16 vCPUs.", "r²SCAN single point (18 atoms, 288 k-points): 55 s on 16 vCPUs (Intel Xeon).", "Together these used 38 vCPU-minutes."]}}